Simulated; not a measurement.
{"material": "KSbO₃/CaZrO₃ on KSbO₃(001)", "family": "junctions of perovskite oxides", "design": {"substrate": "KSbO3", "face": "001", "first": "KSbO3", "second": "CaZrO3"}, "method": "PAW at 520 eV. Each layer is relaxed in r²SCAN as a strained bulk crystal. Its band edges are those of a dielectric-dependent hybrid, which is PBE0 with its share of exact exchange set once to the inverse of the layer's electronic permittivity in r²SCAN. r²SCAN adds the shifts from a finer k-mesh and from spin–orbit coupling. The potentials at the atoms of an r²SCAN superlattice line up the two layers, whose middles are held while the interfaces relax, and the barriers are the mean of its two interfaces'.", "check_against_measurements": {"summary": "The barrier for holes was compared with five measured junctions (Schafranek et al., 2011; Treske et al., 2015; Baniecki et al., 2017; Kim et al., 2019; Hoffmann et al., 2026), which are too few for a verdict. Two of the five are photoemission values that their authors think 0.3 and 0.4 eV too small, and two more junctions were left out since laboratories disagree. Its mean error was 0.58 eV in a value, more than the measured values' mean size of 0.34 eV, and 0.43 eV in a change between two junctions, which beats predicting no change (0.73 eV) only through one of the five. Two barriers calculated as 1.1 eV were measured as 0.16 and 0.30 eV, and one calculated as −0.54 eV as 0.15 eV. HSE06, which hadn't been chosen beforehand, did better on the same five, with 0.37 eV in a value and 0.16 eV in a change. The barrier for electrons did worse than predicting no change, with a mean error of 1.2 eV on six junctions, whose values were derived from valence offsets and gaps, or from tunnelling fits that their authors call underestimates (Kim et al., 2017 and 2019; Cho et al., 2021). Alloys and the gaps are unchecked.", "properties": {"barrier for holes": {"bar": "missed, with too few cases, an error in a change of 0.43 eV, against a bar of 0.35 and 0.73 for predicting no change, and an error in a value of 0.58 eV, against a bar of 0.17", "least_change_taken_as_resolved": "0.75 eV"}}, "failed": {"barrier for electrons": "an error in a change of 0.83 eV, against a bar of 0.13 and 0.27 for predicting no change"}}, "no_result": "A layer has next to no gap in r²SCAN, so it has no permittivity to set the hybrid by.", "run_times": ["r²SCAN relaxation of a strained layer in the DFT code, 4 runs (20 atoms): 31 to 82 s each on 16 vCPUs (AMD EPYC, Intel Xeon).", "r²SCAN bands and permittivity of a strained layer in the DFT code, with no result: 6 s on 16 vCPUs (AMD EPYC).", "r²SCAN bands and permittivity of a strained layer in the DFT code (20 atoms): 168 s on 16 vCPUs (Intel Xeon).", "r²SCAN relaxation of the superlattice (120 atoms): 548 s on 16 vCPUs (Intel Xeon)."]}